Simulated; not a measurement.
{"formula": "BaFeSi4O10", "space_group": "P4/ncc", "property": "the elastic constants, and the bulk, shear and Young's moduli", "method": {"name": "small strains, starting from the crystal as relaxed in optB86b-vdW", "program": "VASP 6.6.1", "run_in": "optB86b-vdW", "as_run": ["VASP strained the relaxed crystal, in optB86b-vdW."], "by_quantity": ["bulk modulus: optB86b-vdW, Hill's mean"], "in_general": "The cell is strained slightly along each independent direction, its atoms are relaxed, and the elastic constants are read from the stresses, in the ground state's own method and magnetic order. The moduli are Hill's means for a dense polycrystal at 0 K. They say how a perfect crystal gives at first, and nothing of when it yields or breaks. Our DFT code, VASP or ABINIT gives the forces and stresses, and our own scripts fit the constants to them. Outside our DFT code they also relax the atoms, and they correct VASP's stress for its cutoff."}, "notes": ["VASP strained the relaxed crystal, in optB86b-vdW."], "values": {"bulk_modulus_in_GPa": 85, "shear_modulus_in_GPa": 25, "Young's_modulus_in_GPa": 68}, "structure": {"origin_choice": 2, "cell": {"a": 7.552, "c": 16.203}, "sites": [["Ba", "4b", 0.75, 0.25, 0], ["Fe", "4c", 0.25, 0.25, 0.0901], ["Si", "16g", 0.0158, 0.0661, 0.3463], ["O", "8f", 0.5302, 0.4698, 0.25], ["O", "16g", 0.0008, 0.2195, 0.8646], ["O", "16g", 0.0242, 0.117, 0.0891]], "relaxed_in": "optB86b-vdW", "starting_structure": "a measured one from the Crystallography Open Database"}, "notes_on_the_results": {"notes": ["Elastic constants in GPa (atoms relaxed under strains of about 1%, x along a and y in the plane of a and b): C₁₁ = 138, C₁₂ = 94.4, C₁₃ = 60.0, C₃₃ = 93.0, C₄₄ = 19.2, C₆₆ = 41.0.", "A polycrystal, by Hill's mean: bulk modulus 84.7 GPa, shear modulus 24.9 GPa, Young's modulus 68.0 GPa, Poisson's ratio 0.37."]}, "run_times": {"this_calculation": ["The learned potential PET-OMat, finite-difference Hessian to precondition DFT's relaxation, 5 runs (64 atoms): 17 to 29 s each on 4 vCPUs (Intel Xeon), summing to 1.9 min.", "VASP, optB86b-vdW relaxation in a fixed cell for the elastic constants, 5 runs (64 atoms, 32 k-points, spin-polarised): from 33 min (2 steps) to 3.1 h (9 steps) on 32 vCPUs, summing to 11 h.", "Together these used 365 vCPU-hours."]}}